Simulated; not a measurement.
{"formula": "Mg5MnSe6", "space_group": "C2/m", "property": "refractive index and optical absorption", "method": {"name": "r²SCAN by independent particles, moved to HSE06's gap, without excitons, local fields, phonons or spin–orbit coupling", "program": "dft", "known_error": "We have no test on magnets, and in our tests on 54 other crystals with direct gaps over 1.2 eV, it missed the refractive index measured below the gap by 3% on average."}, "notes": ["In a magnet one shift for all transitions is crude, and those within an ion's own shell, which colour many such crystals, are missing.", "The onsets share the error of HSE06's gap. In our tests on eight chalcogenides of divalent manganese, HSE06 missed the measured gap by 0.3 eV on average, and was about 1 eV too narrow in the one oxide.", "The remaining notes are on the crystal's structure and ground state.", "r²SCAN can choose the wrong magnetic order, or give one to a crystal that really has none."], "caution": "The crystal's structure or ground state is in some doubt; see the notes after the results.", "values": {"refractive_index_at_long_wavelengths": 2.47, "electronic_permittivity": 6.11, "refractive_index_at_589_nm": 2.6, "birefringence_at_long_wavelengths": 0.004, "birefringence_at_589_nm": 0.007, "abbe_number": null, "onset_of_direct_absorption_at_1_per_μm_eV": 3.2, "onset_above_band_gap_eV": 0.68, "onset_of_direct_absorption_at_10_per_μm_eV": 3.83, "direct_absorption_at_589_nm_per_μm": 0, "efficiency_of_an_ideal_solar_cell_0.5_μm_thick_by_direct_absorption_percent": 2.6}, "structure": {"cell": {"a": 6.698, "b": 11.601, "c": 6.698, "beta": 109.46}, "sites": [["Mg", "2a", 0, 0, 0], ["Mg", "4g", 0, 0.3337, 0], ["Mg", "4h", 0, 0.1668, 0.5], ["Mn", "2d", 0, 0.5, 0.5], ["Se", "4i", 0.2504, 0, 0.7493], ["Se", "8j", 0.2495, 0.3336, 0.7495]], "relaxed_in": "r²SCAN", "starting_structure": "a calculated one from the Alexandria database"}, "ground_state": {"method": "r²SCAN", "program": "dft", "energy_above_hull_meV_per_atom": 20, "magnetic_order": "antiferromagnetic"}, "notes_on_the_results": {"notes": ["Every transition is moved up by 0.39 eV, which makes the least direct gap 2.53 eV, as in HSE06. That is also its band gap.", "The transition across r²SCAN's least direct gap is forbidden or nearly so: its Kane energy 2|p|²/m is under 0.01 eV. The first transition at that point whose mean Kane energy is 1 eV or more lies 2.05 eV higher.", "Direct absorption that is under 1 per μm, but can still matter in a thick piece, begins at the least direct gap of 2.53 eV.", "The polarisations' onsets lie close together: their spread, from where one reaches 1 per μm to where all do, is 0.08 eV.", "Up to 10 eV, the mean ε₂, smoothed, has peaks of 13 at 6.4 eV and 9.7 at 7.8 eV.", "The mean index rises by 0.1102 from 656 to 486 nm, for an Abbe number of 14.6, which doesn't count, since the crystal absorbs at or near those wavelengths.", "Sunlight (AM1.5G) offers 5.9 mA/cm² above the band gap of 2.52 eV, of which a film 500 nm thick on a mirror, with no reflection at its front, absorbs 1.3. With only the radiative loss of a perfect absorber with that gap, a film's efficiency would be 2.6%.", "The remaining notes are on the crystal's structure and ground state.", "Without a U, the gap in r²SCAN of a compound with moments on an open d shell can be several times too narrow."]}, "run_times": {"this_property": ["HSE06 single point with band energies (24 atoms, 18 k-points, bands at 9 k-points, spin-polarised): 81 s on 32 vCPUs (AMD EPYC).", "PBEsol+U single point (24 atoms, 9 k-points, spin-polarised): 11 s on 4 vCPUs (AMD EPYC).", "HSE06 single point (24 atoms, 18 k-points, spin-polarised): 9.1 min on 16 vCPUs (AMD EPYC).", "r²SCAN single point with independent-particle optics, 2 runs (24 atoms, 96 k-points, spin-polarised): 75 s (1 k-point for the optics, 49 empty bands) and 47 min (104 empty bands) on 16 vCPUs (AMD EPYC).", "Together these used 16 vCPU-hours."]}}